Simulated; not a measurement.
{"material": "Na(110) on Ta₂C(01−11) (anti-CdI₂ structure)", "family": "metal films on conducting carbides and nitrides", "design": {"metal": "Na(110)", "substrate": "Ta2C(01-11)"}, "interface": "Na(110) on Ta₂C(01−11) (anti-CdI₂ structure)", "metal_structure": "bcc", "model": "A clean film on a clean face, at 0 K. It is strained to a common cell with at least six of its atoms to a layer, and never to a smaller one or a multiple of that, even where the two lattices match, so it usually meets the face at many different sites. The work of adhesion is the work to part them, or twice the metal's surface energy if that is less. The contact angle follows from it by the Young–Dupré equation.", "method": "r²SCAN+rVV10 with PAW at 450 eV, in the DFT code. The learned potential PET-MAD searched for the face's reconstruction and the film's placing, and DFT relaxed the lowest that it found, with the ceramic's lower half held and the film's outer layers rigid. There is no dipole correction. Each material's crystal and surface energy, and an insulator's band edges, were calculated once beforehand, and aren't among this design's timed runs.", "check_against_measurements": {"summary": "The work of adhesion was compared with published wetting, mostly read at second hand (Samsonov 1980, Xiao 1996, Nicholas 1998, Frage 2002, and others). Nearly all is of liquid drops, whose works were divided by 0.78, the median ratio of the liquids' measured tensions to the calculated surface energies. Only six pairs on these crystals were scored, too few for a verdict. Changes between Ag, Cu, Co and Ni on TiN were 0.89 J/m² off, against 1.68 for predicting none. The one change of substrate was 2.7 J/m² off, against a single doubtful angle for Co on ZrN, so the least change is supported only for a change of metal. On TiN and TiC, Ag, Cu, Co and Sn came out 0.5 to 1.2 J/m² too high. Pairs that reacted in the laboratory or were disputed were left out, though some are allowed here, such as Co on TiC. The angle was not scored, and the height is unchecked. Those six are all on the rock salt structure. Two that were found later, Cu on Mo₂C and Ag on Ti₂SnC, were missed by 0.1 and 0.2 J/m². The second was calculated to wet fully, so its value is just twice silver's surface energy. The other structures are unchecked, as are films of Sb, Bi and compounds.", "properties": {"work of adhesion": {"bar": "missed, with an error in a change of 1.30 J/m² where at most 0.45 was allowed, on 4 independent changes where 8 were needed", "least_change_taken_as_resolved": "1.5 J/m²"}}}, "work_of_adhesion_J_per_m2": 0.53, "work_to_part_J_per_m2": 1.18, "work_to_part_before_sides_relax_J_per_m2": 1.24, "work_to_part_by_PET_MAD_J_per_m2": 1.16, "given_back_as_sides_relax_J_per_m2": {"film": 0.04, "ceramic": 0.01}, "contact_angle_degrees": 0, "metal_surface_energy_J_per_m2": 0.26, "ceramic_surface_energy_mean_of_both_faces_J_per_m2": 3.0, "first_layer_above_highest_ceramic_atom_angstrom": 2.67, "first_layer_to_nearest_ceramic_atom": {"Na–Ta": {"least_angstrom": 3.1, "mean_angstrom": 3.2, "film_atoms": 10, "film_atoms_near_the_least": 10, "near_means_within_angstrom": 0.35}, "Na–C": {"least_angstrom": 2.59, "mean_angstrom": 3.19, "film_atoms": 10, "film_atoms_near_the_least": 5, "near_means_within_angstrom": 0.35}}, "in_the_top_angstrom_of_a_cell_of_the_bare_face": "1 C and 2 Ta", "area_angstrom2": 122.0, "film_principal_strains": [-0.0052, -0.0211], "angle_as_laid_between_film_shortest_in_plane_bond_and_face_shortest_repeat_degrees": 38.8, "k_mesh": [4, 1, 1], "crystals": ["Ta₂C is indexed in P-3m1, with a = 3.103 Å, c = 4.933 Å, as DFT relaxed it. It started from the Crystallography Open Database's entry 8101059, which PET-MAD relaxed first."], "structure_relaxed_by_PET_MAD": {"cell_angstrom": [[1.551, 5.617, 0.0], [-20.168, 5.617, 0.0], [0.0, 0.0, 30.084]], "elements": ["Ta", "Ta", "Ta", "Ta", "Ta", "Ta", "Ta", "C", "C", "C", "C", "C", "C", "C", "Ta", "Ta", "Ta", "Ta", "Ta", "Ta", "Ta", "Ta", "Ta", "Ta", "Ta", "Ta", "Ta", "Ta", "C", "C", "C", "C", "C", "C", "C", "Ta", "Ta", "Ta", "Ta", "Ta", "Ta", "Ta", "Ta", "Ta", "Ta", "Ta", "Ta", "Ta", "Ta", "C", "C", "C", "C", "C", "C", "C", "Ta", "Ta", "Ta", "Ta", "Ta", "Ta", "Ta", "Ta", "Ta", "Ta", "Ta", "Ta", "Ta", "Ta", "C", "C", "C", "C", "C", "C", "C", "Ta", "Ta", "Ta", "Ta", "Ta", "Ta", "Ta", "Na", "Na", "Na", "Na", "Na", "Na", "Na", "Na", "Na", "Na", "Na", "Na", "Na", "Na", "Na", "Na", "Na", "Na", "Na", "Na", "Na", "Na", "Na", "Na", "Na", "Na", "Na", "Na", "Na", "Na", "Na", "Na", "Na", "Na", "Na", "Na", "Na", "Na", "Na", "Na"], "positions_angstrom": [[-15.514, 6.671, 5.564], [-12.411, 6.671, 5.564], [-9.308, 6.671, 5.564], [-6.205, 6.671, 5.564], [-3.102, 6.671, 5.564], [-18.616, 6.671, 5.564], [-1.551, 1.054, 5.564], [-17.065, 8.163, 5.5], [-13.962, 8.163, 5.5], [-10.86, 8.163, 5.5], [-7.757, 8.163, 5.5], [-6.205, 2.546, 5.5], [0.0, 2.546, 5.5], [-3.103, 2.546, 5.5], [-15.514, 9.642, 5.847], [-13.963, 4.025, 5.847], [-10.86, 4.025, 5.847], [-7.757, 4.025, 5.847], [-4.654, 4.025, 5.847], [-18.617, 9.642, 5.847], [-1.551, 4.025, 5.847], [-17.066, 7.942, 7.819], [-13.963, 7.942, 7.819], [-10.86, 7.942, 7.819], [-7.757, 7.942, 7.819], [-6.206, 2.325, 7.819], [-0.0, 2.325, 7.819], [-3.103, 2.325, 7.819], [-15.514, 9.474, 7.987], [-12.411, 9.474, 7.987], [-10.86, 3.856, 7.987], [-7.757, 3.856, 7.987], [-4.654, 3.856, 7.987], [-18.617, 9.474, 7.987], [-1.551, 3.856, 7.987], [-18.617, 5.385, 8.174], [-15.514, 5.385, 8.174], [-12.411, 5.385, 8.174], [-9.308, 5.385, 8.174], [-6.206, 5.385, 8.174], [0.0, 5.385, 8.174], [-3.103, 5.385, 8.174], [-15.511, 9.238, 10.183], [-12.409, 9.239, 10.183], [-10.866, 3.615, 10.178], [-7.766, 3.605, 10.18], [-4.657, 3.607, 10.189], [-18.616, 9.236, 10.189], [-1.55, 3.614, 10.18], [-17.061, 10.764, 10.388], [-15.512, 5.156, 10.376], [-12.413, 5.151, 10.381], [-9.314, 5.137, 10.382], [-6.211, 5.131, 10.385], [-0.0, 5.146, 10.389], [-3.104, 5.136, 10.388], [-17.067, 6.671, 10.507], [-13.962, 6.674, 10.502], [-10.861, 6.662, 10.49], [-7.762, 6.65, 10.498], [-4.659, 6.649, 10.51], [0.003, 1.043, 10.508], [-3.109, 1.043, 10.51], [-17.047, 10.618, 12.518], [-15.503, 5.026, 12.484], [-12.41, 5.017, 12.505], [-9.331, 4.984, 12.512], [-6.229, 4.977, 12.514], [-0.006, 5.008, 12.517], [-3.095, 4.987, 12.516], [-17.06, 6.527, 12.806], [-13.95, 6.531, 12.788], [-10.862, 6.513, 12.788], [-7.777, 6.484, 12.782], [-4.667, 6.482, 12.794], [0.005, 0.891, 12.782], [-1.565, 6.514, 12.802], [-15.5, 7.997, 12.813], [-12.393, 8.011, 12.786], [-9.31, 7.978, 12.766], [-7.778, 2.335, 12.779], [-4.685, 2.363, 12.815], [-18.628, 7.998, 12.812], [-1.554, 2.361, 12.79], [-8.274, 6.357, 15.353], [-10.109, 9.448, 15.526], [-13.509, 6.739, 15.418], [-14.491, 10.103, 15.461], [-17.132, 8.099, 15.662], [-18.348, 11.566, 15.316], [-20.909, 9.444, 15.564], [-21.889, 12.795, 15.516], [-24.767, 10.99, 15.319], [-5.678, 8.898, 15.643], [-6.716, 5.65, 18.655], [-7.99, 8.971, 18.589], [-10.835, 6.692, 18.438], [-12.133, 10.047, 18.62], [-14.907, 7.787, 18.648], [-16.155, 11.194, 18.61], [-18.922, 8.963, 18.664], [-20.095, 12.329, 18.637], [-22.906, 10.119, 18.608], [-24.091, 13.477, 18.611], [-8.794, 6.179, 21.607], [-10.035, 9.549, 21.607], [-12.827, 7.302, 21.607], [-14.068, 10.672, 21.607], [-16.861, 8.426, 21.607], [-18.102, 11.796, 21.607], [-20.894, 9.549, 21.607], [-22.136, 12.919, 21.607], [-24.928, 10.672, 21.607], [-6.001, 8.426, 21.607], [-6.777, 5.617, 24.584], [-8.018, 8.987, 24.584], [-10.81, 6.74, 24.584], [-12.051, 10.111, 24.584], [-14.844, 7.864, 24.584], [-16.085, 11.234, 24.584], [-18.878, 8.987, 24.584], [-20.119, 12.358, 24.584], [-22.911, 10.111, 24.584], [-24.152, 13.481, 24.584]]}, "structure_relaxed_by_DFT": {"cell_angstrom": [[1.551, 5.617, 0.0], [-20.168, 5.617, 0.0], [0.0, 0.0, 30.084]], "elements": ["Ta", "Ta", "Ta", "Ta", "Ta", "Ta", "Ta", "C", "C", "C", "C", "C", "C", "C", "Ta", "Ta", "Ta", "Ta", "Ta", "Ta", "Ta", "Ta", "Ta", "Ta", "Ta", "Ta", "Ta", "Ta", "C", "C", "C", "C", "C", "C", "C", "Ta", "Ta", "Ta", "Ta", "Ta", "Ta", "Ta", "Ta", "Ta", "Ta", "Ta", "Ta", "Ta", "Ta", "C", "C", "C", "C", "C", "C", "C", "Ta", "Ta", "Ta", "Ta", "Ta", "Ta", "Ta", "Ta", "Ta", "Ta", "Ta", "Ta", "Ta", "Ta", "C", "C", "C", "C", "C", "C", "C", "Ta", "Ta", "Ta", "Ta", "Ta", "Ta", "Ta", "Na", "Na", "Na", "Na", "Na", "Na", "Na", "Na", "Na", "Na", "Na", "Na", "Na", "Na", "Na", "Na", "Na", "Na", "Na", "Na", "Na", "Na", "Na", "Na", "Na", "Na", "Na", "Na", "Na", "Na", "Na", "Na", "Na", "Na", "Na", "Na", "Na", "Na", "Na", "Na"], "positions_angstrom": [[-15.514, 6.671, 5.564], [-12.411, 6.671, 5.564], [-9.308, 6.671, 5.564], [-6.205, 6.671, 5.564], [-3.102, 6.671, 5.564], [-18.616, 6.671, 5.564], [-1.551, 1.054, 5.564], [-17.065, 8.163, 5.5], [-13.962, 8.163, 5.5], [-10.86, 8.163, 5.5], [-7.757, 8.163, 5.5], [-6.205, 2.546, 5.5], [0.0, 2.546, 5.5], [-3.103, 2.546, 5.5], [-15.514, 9.642, 5.847], [-13.963, 4.025, 5.847], [-10.86, 4.025, 5.847], [-7.757, 4.025, 5.847], [-4.654, 4.025, 5.847], [-18.617, 9.642, 5.847], [-1.551, 4.025, 5.847], [-17.066, 7.942, 7.819], [-13.963, 7.942, 7.819], [-10.86, 7.942, 7.819], [-7.757, 7.942, 7.819], [-6.206, 2.325, 7.819], [-0.0, 2.325, 7.819], [-3.103, 2.325, 7.819], [-15.514, 9.474, 7.987], [-12.411, 9.474, 7.987], [-10.86, 3.856, 7.987], [-7.757, 3.856, 7.987], [-4.654, 3.856, 7.987], [-18.617, 9.474, 7.987], [-1.551, 3.856, 7.987], [-18.617, 5.385, 8.174], [-15.514, 5.385, 8.174], [-12.411, 5.385, 8.174], [-9.308, 5.385, 8.174], [-6.206, 5.385, 8.174], [0.0, 5.385, 8.174], [-3.103, 5.385, 8.174], [-15.514, 9.245, 10.157], [-12.409, 9.246, 10.156], [-10.863, 3.625, 10.15], [-7.763, 3.616, 10.156], [-4.656, 3.615, 10.162], [-18.615, 9.242, 10.16], [-1.55, 3.622, 10.156], [-17.06, 10.783, 10.35], [-15.509, 5.17, 10.339], [-12.412, 5.169, 10.341], [-9.312, 5.157, 10.345], [-6.206, 5.15, 10.347], [0.002, 5.163, 10.347], [-3.103, 5.157, 10.349], [-17.058, 6.699, 10.501], [-13.957, 6.702, 10.501], [-10.858, 6.693, 10.488], [-7.757, 6.676, 10.497], [-4.654, 6.678, 10.507], [0.007, 1.072, 10.503], [-3.103, 1.071, 10.506], [-17.04, 10.617, 12.49], [-15.498, 5.019, 12.465], [-12.407, 5.015, 12.474], [-9.326, 4.984, 12.483], [-6.223, 4.977, 12.487], [0.006, 5.003, 12.485], [-3.09, 4.989, 12.486], [-17.058, 6.509, 12.817], [-13.948, 6.515, 12.808], [-10.864, 6.498, 12.796], [-7.778, 6.472, 12.8], [-4.668, 6.466, 12.814], [0.007, 0.876, 12.794], [-1.561, 6.496, 12.82], [-15.506, 8.002, 12.8], [-12.399, 8.016, 12.783], [-9.318, 7.983, 12.739], [-7.78, 2.344, 12.766], [-4.687, 2.366, 12.801], [-18.626, 8.0, 12.793], [-1.558, 2.366, 12.774], [-8.237, 6.331, 15.349], [-10.042, 9.459, 15.519], [-13.564, 6.696, 15.421], [-14.53, 10.059, 15.493], [-17.178, 8.153, 15.682], [-18.359, 11.594, 15.325], [-20.918, 9.425, 15.555], [-21.896, 12.78, 15.523], [-24.741, 10.886, 15.327], [-5.651, 8.818, 15.686], [-6.704, 5.646, 18.57], [-7.99, 8.982, 18.538], [-10.835, 6.691, 18.321], [-12.127, 10.035, 18.557], [-14.908, 7.776, 18.599], [-16.166, 11.18, 18.534], [-18.943, 8.967, 18.624], [-20.09, 12.317, 18.561], [-22.91, 10.104, 18.534], [-24.074, 13.454, 18.569], [-8.796, 6.178, 21.604], [-10.037, 9.549, 21.604], [-12.829, 7.302, 21.604], [-14.07, 10.672, 21.604], [-16.863, 8.425, 21.604], [-18.104, 11.796, 21.604], [-20.897, 9.549, 21.604], [-22.138, 12.919, 21.604], [-24.93, 10.672, 21.604], [-6.003, 8.425, 21.604], [-6.779, 5.617, 24.58], [-8.02, 8.987, 24.58], [-10.812, 6.74, 24.58], [-12.054, 10.11, 24.58], [-14.846, 7.864, 24.58], [-16.087, 11.234, 24.58], [-18.88, 8.987, 24.58], [-20.121, 12.357, 24.58], [-22.913, 10.11, 24.58], [-24.154, 13.481, 24.58]]}, "work_of_adhesion_is_capped": "The calculated work to part is larger than the metal's own work of cohesion, so the work of adhesion is the latter. The work to part is the interface's, and a margin of under about 0.1 J/m² doesn't settle which would break first.", "run_times": ["search of a film's placings with PET-MAD (124 atoms): 82 s on 16 vCPUs (AMD EPYC).", "r²SCAN+rVV10 relaxation of a slab, 5 runs (40 to 124 atoms): 27 to 173 s each on 16 vCPUs (AMD EPYC, Intel Xeon)."]}